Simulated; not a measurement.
{"formula": "CeAuSn", "space_group": "P6_3/mmc", "property": "electric field gradients and quadrupole couplings", "method": {"name": "r²SCAN", "program": "dft", "known_error": "These runs use the DFT code's usual PAW data, as the ground state did."}, "notes": ["The gradients are for atoms at rest. Vzz is the tensor's principal value of largest size. A coupling is the size of eQVzz/h, for the isotope's tabulated quadrupole moment Q (Stone, IAEA, INDC(NDS)-0833, 2021).", "Spin–orbit coupling is left out, which can move the gradients at and beside Ce, Au and Sn. In our tests it moved some heavy elements' by next to nothing, and Bi's in Bi₂Se₃ by over half.", "The gradients are those of the magnetic state, whose order, uneven filling of the orbitals or slight distortion can give a site a gradient or an asymmetry that the structure's symmetry forbids. Where it makes a site's atoms differ, the largest is given. An NQR line leaves out the hyperfine field of that order, which would split it.", "The remaining notes are on the crystal's structure and ground state.", "A real form can lie above another if it is made at high pressure or temperature. DFT can also misrank two forms, as r²SCAN puts rutile above anatase, and hcp Co above bcc.", "r²SCAN leaves the 4f electron of trivalent Ce at the Fermi level, which can make an insulator a metal. A partly filled 4f shell has several states in r²SCAN, and a calculation can end in one that is up to 0.1 eV per atom above the lowest.", "r²SCAN can give a metal moments that are too large, or that the real one lacks, and can choose the wrong order."], "caution": "Some of these results are doubtful; see the notes after them.", "values": {"sites": {"Ce": {"Vzz_1e21_V_per_m2": null}, "Au": {"Vzz_1e21_V_per_m2": 34.0, "asymmetry": 0.0, "Vzz_axis": "along c", "isotope": "197Au", "quadrupole_coupling_size_MHz": 449, "highest_NQR_line_MHz": 225}, "Sn": {"Vzz_1e21_V_per_m2": -6.07, "asymmetry": 0.0}}}, "structure": {"cell": {"a": 4.71, "c": 8.118}, "sites": [["Ce", "2a", 0, 0, 0], ["Au", "2c", "1/3", "2/3", 0.25], ["Sn", "2d", "1/3", "2/3", 0.75]], "relaxed_in": "r²SCAN", "starting_structure": "a calculated one from the Materials Project"}, "ground_state": {"method": "r²SCAN", "program": "dft", "energy_above_hull_meV_per_atom": 35, "magnetic_order": "antiferromagnetic", "kind_of_order_is_decided_in_this_method": false}, "notes_on_the_results": {"notes": ["In 10²¹ V/m², Vzz comes out as −1.95 (asymmetry 0.10) at Ce. That isn't given as a value, since the f shell may be partly filled, and this calculation can't be relied on for which of its orbitals are filled.", "By Löwdin's projections in the DFT code, Au's d orbitals hold 9.61 electrons, and dxy + dx²−y² − (dxz + dyz)/2 − dz² is −0.08, with z along the axis of Vzz. These counts move charge from anions to cations, so they compare only between sites with like neighbours, and to about 0.03 electron. A positive imbalance makes Vzz more positive, but uneven p orbitals, which aren't counted, often outweigh it.", "The gradient at Au is less sure than the known error says. Those of linear gold(I) were 11 to 38% too small, and those of square-planar gold(III) up to 1.9 mm/s off, most of all where the measured one is near zero.", "At Sn, a coarser mesh of k-points may change the gradient by up to a quarter, or by 0.04 × 10²¹ V/m² where it is small.", "The remaining notes are on the crystal's structure and ground state.", "The crystal lies 35 meV per atom above another structure of this formula, one built by analogy with a form of SmAuSn, in space group F-43m.", "The magnetic order is undecided, since the lowest states are too close to rank with confidence.", "Spin–orbit coupling takes the ground state's density of states at the Fermi level from 0.24 to 0.30 per eV per atom."]}, "run_times": {"this_property": ["r²SCAN single point with electric field gradients (12 atoms, 600 k-points, spin-polarised): 3.2 min on 16 vCPUs (Intel Xeon).", "r²SCAN single point with electric field gradients on a coarser k-mesh as a check (12 atoms, 300 k-points, spin-polarised): 3.3 min on 4 vCPUs (Intel Xeon).", "r²SCAN single point (12 atoms, 324 k-points, spin-polarised): 11 min on 16 vCPUs (AMD EPYC).", "Together these used 3.9 vCPU-hours."]}}